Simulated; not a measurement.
{"formula": "YAu4", "space_group": "I4/m", "property": "electric field gradients and quadrupole couplings", "method": {"name": "r²SCAN", "program": "dft", "known_error": "These runs use's own PAW data, which differ from the ground state's."}, "notes": ["The gradients are for atoms at rest. Vzz is the tensor's principal value of largest size. A coupling is the size of eQVzz/h, for the isotope's tabulated quadrupole moment Q (Stone, IAEA, INDC(NDS)-0833, 2021).", "Spin–orbit coupling is left out, which can move the gradients at and beside Au. In our tests it moved some heavy elements' by next to nothing, and Bi's in Bi₂Se₃ by over half."], "caution": "Some of these results are doubtful; see the notes after them.", "structure": {"cell": {"a": 6.742, "c": 4.212}, "sites": [["Y", "2a", 0, 0, 0], ["Au", "8h", 0.1981, 0.4025, 0]], "relaxed_in": "r²SCAN", "starting_structure": "a calculated one from the Open Quantum Materials Database"}, "values": {"sites": {"Y": {"Vzz_1e21_V_per_m2": -2.31, "asymmetry": 0.0}, "Au": {"Vzz_1e21_V_per_m2": -8.18, "asymmetry": 0.53, "Vzz_axis": "at right angles to c", "isotope": "197Au", "quadrupole_coupling_size_MHz": 108, "highest_NQR_line_MHz": 56.6}}}, "ground_state": {"method": "r²SCAN", "program": "dft", "energy_above_hull_meV_per_atom": 0, "magnetic_order": "none"}, "notes_on_the_results": {"notes": ["By Löwdin's projections in the DFT code, Au's d orbitals hold 9.69 electrons, and dxy + dx²−y² − (dxz + dyz)/2 − dz² is −0.02, with z along the axis of Vzz. These counts move charge from anions to cations, so they compare only between sites with like neighbours, and to about 0.03 electron. A positive imbalance makes Vzz more positive, but uneven p orbitals, which aren't counted, often outweigh it.", "The gradient at Au is less sure than the known error says. Those of linear gold(I) were 11 to 38% too small, and those of square-planar gold(III) up to 1.9 mm/s off, most of all where the measured one is near zero.", "At Y, a coarser mesh of k-points may change the gradient by up to a quarter, or by 0.04 × 10²¹ V/m² where it is small."]}, "run_times": {"this_property": ["r²SCAN single point with electric field gradients (5 atoms, 4,320 k-points): 94 s on 4 vCPUs (Intel Xeon).", "r²SCAN single point with electric field gradients on a coarser k-mesh as a check (5 atoms, 2,048 k-points): 44 s on 4 vCPUs (Intel Xeon).", "r²SCAN single point (5 atoms, 1,215 k-points): 25 s on 4 vCPUs (AMD EPYC).", "Together these used 11 vCPU-minutes."]}}